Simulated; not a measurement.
{"formula": "MgP4", "space_group": "P2_1/c", "property": "barrier to an ion's migration", "of": {"ion": "Mg", "charge": 2, "mechanism": "vacancy", "path": "the easiest"}, "method": {"name": "HSE06 in a supercell, on paths from nudged elastic bands in the learned potential PET-MAD", "program": "The DFT code, with UPET 0.3.1 and ASE 3.30 for the paths", "known_error": "In our tests on 21 barriers of charged defects in insulators, nearly all of them vacancies, HSE06 missed the measured one by 0.16 eV on average and was too low in 17, where r²SCAN missed by 0.13 eV."}, "notes": ["The barrier is the least energy, above the lowest form of one isolated vacancy, at which the hops that were found join into an endless path. The energy to make the vacancy, its binding to other defects, and zero-point motion are left out.", "The supercell has 60 atoms and repeats every 10.2 Å, with the crystal's lattice held. The vacancy is made by removing Mg²⁺, against a uniform background charge, so no polaron goes with it. The lattice is r²SCAN's, and HSE06's own could give another barrier. The potential has no notion of charge, so its own energies may be those of another charge.", "The potential's own figures and the size corrections come from structures that the learned potential PET-MAD relaxed and DFT didn't. The potential was trained on r²SCAN, and has no notion of charge.", "Each energy has its own size correction, for the strain between the defect and its periodic copies, which the potential finds in a cell of 300 atoms. By a sum over point charges, the charge's interaction with its copies makes the barrier too high by about 0.8 eV divided by the static permittivity, which wasn't calculated.", "HSE06 samples the supercell's whole zone with a mesh of 6 k-points.", "The search follows a limited number of forms and hops, and can miss a lower path.", "Fixed settings of the search for hops, unless a run says otherwise: BFGS relaxes the defect's forms to 0.015 eV/Å or for 150 steps, whichever comes first. Each hop is first relaxed halfway along, in up to 5 of the roomiest ways past the atoms in between. Only hops that may bear on a barrier, and a few more, get a band, by one of those ways. Another way gets one only if its middle lies below that band's top, so a lower way can be missed. A band starts with 5 to 9 images between its ends, and has springs of 1 eV/Å² and the improved tangent. FIRE moves it to 0.3 eV/Å or for 25 steps, and then, with its top image climbing and looser limits for the others, to 0.04 eV/Å or for 80 steps. A band that passes a resting place is split there. A top image that hasn't settled is then moved on its own, by BFGS. A hop is given up if its ends relax to other places, if over 0.12 eV/Å is left on its top image, or if an atom jumps over 2.2 Å between images. In a larger cell BFGS relaxes each form and saddle to 0.01 eV/Å or for 110 steps, with a saddle kept from moving along its unstable mode, or along its band if none is found. It counts as lost there if its fastest atom's distance to one of its 4 nearest neighbours changes by over 0.3 Å. Any band still running 120 minutes into the search is stopped, and so is any relaxation at 180 minutes.", "Fixed settings of the denser bands in PET-MAD: up to 12 hops that still have no saddle, and may decide the easiest path or the barrier that was asked for, get such bands from two starts, and keep the lower. Those have 7 to 35 images between their ends, whatever number the run has set, and springs of 5 eV/Å². FIRE moves them whole for up to 250 steps, and only then do their top images climb, by BFGS. They are given up 220 minutes into the search, and in this potential the search's other two limits on time are 180 minutes longer than usual.", "Fixed settings of DFT's correction of a hop: it takes up to 10 quasi-Newton steps, which start from the potential's force constants and move no atom over 0.2 Å. They end once the next is predicted to change the energy by under 0.02 eV, or 0.06 after the last that is allowed, and that change is added. A saddle whose first forces reach 0.15 eV/Å (rms) is also tested by a step off it, if any step is left. HSE06 takes its own such steps after the semilocal functional's, from that one's geometry and force constants wherever it has settled the cell."], "structure": {"cell": {"a": 5.176, "b": 5.104, "c": 7.56, "beta": 98.76}, "sites": [["Mg", "2a", 0, 0, 0], ["P", "4e", 0.2536, 0.206, 0.7536], ["P", "4e", 0.3975, 0.6086, 0.0994]], "relaxed_in": "r²SCAN", "starting_structure": "a measured one from the Crystallography Open Database"}, "values": {"barrier_eV": 1.86, "path_crosses_the_crystal": "in the bc plane", "hops_calculated_in_DFT": [{"between": "two Mg sites", "length_Å": 4.56, "direction": "along ⟨011⟩", "saddle_above_the_lowest_form_eV": 1.86}, {"between": "two Mg sites", "length_Å": 5.18, "direction": "along a", "saddle_above_the_lowest_form_eV": 1.9}], "neighbours_of_the_moving_ion": {"at_the_limiting_saddle": "3 P at 2.36 to 2.51 Å", "nearest_other_atom_there": "P at 2.82 Å", "nearest_P_there_had_they_not_moved": "2.04 to 2.42 Å", "nearest_P_when_it_is_on_its_lattice_site": "6 at 2.62 to 2.88 Å"}, "size_correction_in_the_barrier_eV": -0.09, "by_the_learned_potential_alone": {"barrier_eV": 1.84, "energies_along_the_limiting_hop_without_size_correction_eV": [0.0, 0.25, 1.0, 1.72, 1.94, 1.82, 1.68, 1.37, 0.8, 0.24, 0.0], "limiting_hop_bows_by_Å": 0.7}}, "ground_state": {"method": "r²SCAN", "program": "dft", "energy_above_hull_meV_per_atom": 0, "magnetic_order": "none"}, "notes_on_the_results": {"notes": ["For comparison, r²SCAN by the DFT code puts the limiting saddle 1.84 eV above the same form of the vacancy, with the same correction for the cell's size, where HSE06 has 1.86.", "On the vacancy as r²SCAN had relaxed it, HSE06 found forces of 0.08 eV/Å (rms), for which the change from relaxing, under 0.02 eV, was only estimated. On the saddle as r²SCAN had relaxed it, HSE06 found forces of 0.09 eV/Å (rms), and took 1 step, which moved atoms by up to 0.06 Å.", "Of 7 candidate hops, the potential has a finished band for 3. With no correction for the cell's size, it has the limiting hop's top at 1.94 eV. The lowest hop that this calculation left to the potential is one of 5.10 Å along b, with its top at 2.50 eV. Those with no finished band include one of 6.45 Å along ⟨211⟩, whose roughly relaxed middle lies at 3.34 eV.", "HSE06's barrier was sought only for the easiest path. In the semilocal functional, the easiest path takes 1.84 eV, and joining hops into one network in all three directions takes 1.89 eV, by a calculation that rests partly on structures which only the potential relaxed.", "In the supercell the potential has 1.94 eV for the saddle that limits its own easiest path, and on the same structures, with no atom moved, a second potential, PET-OMat, has 1.85 eV.", "The remaining notes are on the crystal's structure and ground state.", "At its size, the gap in r²SCAN is typically 20 to 40% too narrow, by our tests, and can be under half the real one."]}, "run_times": {"this_property": ["HSE06 single point, 5 runs: from 14 s (10 atoms, 48 k-points) to 2.0 min (59 atoms, 6 k-points, charged cell) on 16 vCPUs (Intel Xeon), summing to 7.5 min.", "r²SCAN single point (10 atoms, 48 k-points): 6 s on 4 vCPUs (Intel Xeon).", "r²SCAN single point, 6 runs (59 atoms, 6 k-points, charged cell): 8 to 15 s each on 16 vCPUs (Intel Xeon), summing to 71 s.", "The learned potential PET-MAD, relaxations and nudged elastic bands for a vacancy's hops, then single points of the smaller cell in PET-OMat (59 atoms, at least 3 paths, minima and saddles relaxed again with 299 atoms): 5.6 min on 16 vCPUs (AMD EPYC).", "The learned potential PET-MAD, finite-difference Hessian to precondition DFT's steps, 3 runs (59 atoms): 46 to 74 s each on 4 vCPUs (AMD EPYC), summing to 3.2 min.", "Together these used 4.0 vCPU-hours."]}}